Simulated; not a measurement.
{"formula": "KEuHgBi", "space_group": "F-43m", "property": "orbital make-up of the electronic states", "method": {"name": "r²SCAN+rVV10, with Löwdin's projections of the states", "program": "our DFT code", "known_error": "In our tests on 61 crystals, our DFT code and VASP agreed within 0.05 eV on a centre and 1 point on a share nine times in ten, but another choice of orbitals often changes a share by 10 to 60% of itself, and typically moves a centre by 0.1 eV, or by 0.3 for an early metal's d and 0.7 for a metal's p."}, "notes": ["Our DFT code projects the states on free atoms' orbitals, made orthogonal by Löwdin's method, and our own script averages over energy, so counts and shares are approximate.", "A shell's centre is the mean energy of the middle 80% of its filled states, over all its element's atoms, and its marks are the means around their 10% and 90% points. Its count includes its share of the bonds, so a formally empty shell has one too.", "Energies are from the valence-band top, and states are counted down to −12 eV, or −17 for K 3p, Eu 5d, Hg 5d, Bi 6s and Bi 6p. A shell may have gaps between its marks, so its centre is a mean and needn't be a level. Weight in a distant band can pull a mark far out, and the centre too.", "The shares of the highest filled and the lowest empty state are means over any states that are degenerate with them. Those within 0.3 eV can differ, since a flatter band nearby can outweigh that state.", "The rest of the states lies in shells that aren't named, such as most elements' outer s, or in no orbital, as between the atoms. Most metals' empty p shells aren't projected on, so their neighbours' counts and shares take in part of that weight.", "The d shell of Eu is wide enough to take in part of the neighbours' states, so its weight in the filled states can be too high.", "The remaining notes are on the crystal's structure and ground state.", "r²SCAN can make the volume of a compound of divalent Eu 5% too small.", "r²SCAN puts europium's filled 4f states too high, so the real gap may be much wider than r²SCAN's.", "The ground state's two gaps alone don't show whether spin–orbit coupling has inverted the bands.", "r²SCAN+rVV10 can choose the wrong magnetic order, or give one to a crystal that really has none."], "structure": {"cell": {"a": 8.01}, "sites": [["K", "4a", 0, 0, 0], ["Eu", "4b", 0.5, 0.5, 0.5], ["Hg", "4c", 0.25, 0.25, 0.25], ["Bi", "4d", 0.75, 0.75, 0.75]], "relaxed_in": "r²SCAN+rVV10", "starting_structure": "a calculated one from the Alexandria database"}, "values": {"filled_shells": {"K 3p": {"electrons_per_atom": 6.0, "centre_eV": -14.87, "lower_mark_eV": -14.9, "upper_mark_eV": -14.8}, "Eu 5d": {"electrons_per_atom": 1.5, "centre_eV": null, "lower_mark_eV": null, "upper_mark_eV": -1.0}, "Eu 4f": {"electrons_per_atom": 6.9, "centre_eV": -0.27, "lower_mark_eV": -0.3, "upper_mark_eV": -0.2}, "Hg 5d": {"electrons_per_atom": 9.9, "centre_eV": -7.6, "lower_mark_eV": -7.6, "upper_mark_eV": -7.5}, "Bi 6s": {"electrons_per_atom": 1.7, "centre_eV": -10.31, "lower_mark_eV": -10.5, "upper_mark_eV": -9.7}, "Bi 6p": {"electrons_per_atom": 4.1, "centre_eV": -1.58, "lower_mark_eV": -2.9, "upper_mark_eV": -1.0}}, "shares_within_0.3_eV_of_the_valence_band_top_percent": {"Eu 4f": 97, "Bi 6p": 1, "Eu 5d": 1, "the rest": 1}, "shares_within_0.3_eV_of_the_conduction_band_bottom_percent": {"Eu 5d": 45, "Eu 4f": 8, "Bi 6s": 7, "Bi 6p": 6, "the rest": 35}, "shares_of_the_highest_filled_state_percent": {"Eu 4f": 74, "Bi 6p": 16, "Eu 5d": 2, "Bi 6s": 1, "the rest": 8}, "shares_of_the_lowest_empty_state_percent": {"Eu 5d": 51, "Eu 4f": 12, "Bi 6s": 9, "the rest": 28}, "other_spins_edge_below_the_valence_band_top_eV": 0.5, "other_spins_edge_above_the_conduction_band_bottom_eV": 0.27, "top_and_bottom_have_opposite_spins": false}, "ground_state": {"method": "r²SCAN+rVV10", "program": "our DFT code", "energy_above_hull_meV_per_atom": 21, "magnetic_order": "ferromagnetic"}, "notes_on_the_results": {"notes": ["Part of Eu 5d lies far down, among the s bands, which pull its lower mark down to −9.0 eV, and can pull its centre too, which comes out at −2.82 eV, so neither is given as a value.", "The highest energy at which K 3p holds most of the states is −14.85 eV, and the next band begins 4.20 eV above that.", "These states are calculated without spin–orbit coupling, which would split Bi 6p, Eu 4f and Hg 5d, and could mix or swap the make-up of the band edges."]}, "run_times": {"this_property": ["Our DFT code, r²SCAN+rVV10 single point with density of states (4 atoms, 7×7×7 k-mesh, 12×12×12 k-mesh for the density of states, spin-polarised): 37 s on 16 vCPUs (Intel Xeon)."]}}